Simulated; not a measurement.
{"formula": "Sc12ZrAl3", "space_group": "P4/mmm", "property": "plasma frequency and Fermi velocity", "method": {"name": "r²SCAN", "program": "The DFT code and BoltzTraP2 26.3.1", "known_error": "In our tests on 28 metals, its plasma frequencies missed the measured ones by 13% in the median and were mostly too high, most of all in the magnets Fe and FeSn, at 1.7 and 2.6 times the measured."}, "notes": ["BoltzTraP2 interpolated the bands from 180 irreducible k-points. The sums over the Fermi surface are at 300 K, without spin–orbit coupling. The plasma frequency is Drude's, unscreened. All electrons are taken to have one mean free path λ, which isn't calculated. Correlations that make electrons heavier are left out.", "These are the figures of the magnetic order that is given, and can change much with that order.", "The remaining notes are on the crystal's structure and ground state.", "r²SCAN can give a metal moments that are too large, or that the real one lacks, and can choose the wrong order."], "structure": {"cell": {"a": 4.478, "c": 17.956}, "sites": [["Sc", "1a", 0, 0, 0], ["Sc", "1b", 0, 0, 0.5], ["Sc", "2g", 0, 0, 0.2574], ["Sc", "4i", 0, 0.5, 0.13], ["Sc", "4i", 0, 0.5, 0.3759], ["Zr", "1c", 0.5, 0.5, 0], ["Al", "1d", 0.5, 0.5, 0.5], ["Al", "2h", 0.5, 0.5, 0.255]], "relaxed_in": "r²SCAN", "starting_structure": "a calculated one from the Alexandria database"}, "values": {"plasma_frequency_eV": 1.63, "rms_fermi_velocity_1e5_m_per_s": 1.64, "resistivity_times_mean_free_path_1e-16_ohm_m2": 33.8, "lowest_plasma_frequency_eV": 1.52, "highest_plasma_frequency_eV": 1.68, "resistivity_times_mean_free_path_along_best_axis_1e-16_ohm_m2": 30.7, "resistivity_times_mean_free_path_along_worst_axis_1e-16_ohm_m2": 42.2, "spin_polarisation_of_current_percent": 10}, "ground_state": {"method": "r²SCAN", "program": "dft", "energy_above_hull_meV_per_atom": 52, "magnetic_order": "ferrimagnetic"}, "notes_on_the_results": {"notes": ["The plasma frequency is 1.68 eV in the ab plane and 1.52 along c, with a root mean square of 1.63.", "The resistivity times λ is 30.7 × 10⁻¹⁶ Ω m² in the ab plane and 42.2 along c, with a harmonic mean of 33.8.", "The mean plasma frequency is 1.21 eV for the majority spin and 1.10 eV for the minority spin, which add in squares. In these sums the two spins have 0.35 and 0.50 states per eV and atom, with root-mean-square velocities of 1.89 and 1.44 × 10⁵ m/s. With one relaxation time, the current's spin polarisation is 10%, in favour of the majority spin."]}, "run_times": {"this_property": ["r²SCAN single point with band energies, 5 runs (16 atoms, 676 k-points, spin-polarised): from 73 s (bands at 40 k-points) to 2.0 min (bands at 320 k-points) on 16 vCPUs (AMD EPYC), summing to 8.1 min.", "BoltzTraP2, band interpolation and Boltzmann transport, 3 runs (16 atoms): from 3 s (25 bands, 40 irreducible k-points) to 5 s (26 bands, 180 irreducible k-points) on 4 vCPUs (AMD EPYC), summing to 12 s.", "Together these used 2.2 vCPU-hours."]}}